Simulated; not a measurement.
{"formula": "Ca2Ir2Ga3", "space_group": "C2/m", "property": "optical response and colour of a metal", "method": {"name": "r²SCAN", "program": "dft", "known_error": "In our tests on 21 metals, its reflectance near 633 nm missed the measured one by 4 percentage points in the median, but by 19 to 28 in copper, TiN and AuAl₂, and in an earlier test by 38 in VN."}, "notes": ["The spectrum is that of independent particles, without local fields or spin–orbit coupling. The free electrons' damping isn't calculated, but taken as 0.1 eV. The transitions between bands are smeared by 0.1 eV, and their lifetimes, which would smooth peaks and dips, are left out.", "A reflectance is a flat surface's at normal incidence, and the colour is that of its mirror reflection in daylight. They and ε are means over polarisations. The film is free-standing and has that mean ε, and the sunlight is AM1.5G. The sphere is far smaller than the wavelength, and a value for a range is a mean over photon energy. The dip is the lowest clear local minimum from 390 to 750 nm, and its place is only rough.", "The lowest plasmon is taken as the first energy at which ε₁ rises through zero with an ε₂ under 2, or under 5 if that zero is sharp. The strongest peak of energy loss can lie far higher. Over 8 eV ε₁ often grazes zero, so the plasmon can be many eV wide, and another zero could have counted. Its energy hasn't been tested against measurement."], "values": {"unscreened_plasma_energy_of_free_electrons_eV": 3.62, "least_unscreened_plasma_energy_over_polarisations_eV": 2.66, "polarisation_of_plasmon_and_onset": "in the direction in which the crystal conducts best", "lowest_plasmon_eV": 14.26, "interband_onset_eV": null, "reflectance_percent": {"450 nm": 40, "550 nm": 47, "633 nm": 54, "650 nm": 54}, "permittivity_at_633_nm": {"ε1": -4.4, "ε2": 15}, "dip_in_reflectance": {"wavelength_nm": 420, "reflectance_percent": 39}, "interband_ε2": {"0.5 eV": 61, "0.75 eV": 36, "1 eV": 27, "1.25 eV": 27, "1.5 eV": 21, "2 eV": 14, "3 eV": 9.7, "5 eV": 6.3}, "plasmonic_quality_−ε1/ε2_at_633_nm": 0.3, "colour_CIELAB": {"L*": 75, "a*": 4, "b*": 8, "C*": 9}, "sunlight_absorbed_by_an_opaque_piece_percent": 46, "daylight_through_a_10_nm_film_percent": 38, "width_of_hyperbolic_range_eV": 0.0, "absorption_of_a_small_sphere_in_water_um2_per_um3": {"400 to 700 nm": 20, "700 to 1350 nm": 6.3}, "mean_interband_ε2_from_800_to_2500_nm": 32}, "structure": {"cell": {"a": 10.509, "b": 4.005, "c": 7.249, "beta": 116.36}, "sites": [["Ca", "4i", 0.3549, 0, 0.2308], ["Ir", "4i", 0.3747, 0, 0.7936], ["Ga", "2a", 0, 0, 0], ["Ga", "4i", 0.1489, 0, 0.4465]], "relaxed_in": "r²SCAN", "starting_structure": "a calculated one from the Alexandria database"}, "ground_state": {"method": "r²SCAN", "program": "dft", "energy_above_hull_meV_per_atom": 12, "magnetic_order": "none"}, "notes_on_the_results": {"notes": ["The free electrons' plasma energy is 3.62 eV (4.5 along b, 3.5 at 38° from c and 2.7 at 12° from a). The plasmon is given for light polarised in the direction in which the crystal conducts best. With the transitions between bands, the lowest plasmon lies at 14.26 eV, where that polarisation's ε₁ rises through zero and ε₂, with the free electrons' part, is 0.82.", "Up to 8 eV, the mean ε₂ of the transitions between bands has a local peak of 11 at 3.4 eV. For light polarised in the direction in which the crystal conducts best, the ε₂ of the transitions between bands is already over 1 at 0.3 eV, the lowest energy that is looked at, so no onset is given. A clear window, in which it stays under 1 just above the plasmon, is looked for only where the plasmon lies under 5 eV.", "At 633 nm, by axis, ε is −12 + 15i along b, −2.6 + 20i at 51° from a and 1.6 + 9.5i at 25° from c. Depending on the polarisation, the reflectance runs from 38 to 69%, a contrast of 31 points.", "The absorption of a small sphere of it in water has no strong, clear peak between 0.5 and 5 eV, but rises to 68 μm² per μm³ by 5 eV. The sphere's plasmon needs ε₁ near −3.5 and a small ε₂.", "From 0.78 eV to 6.52 eV, ε₁ is negative for one polarisation and positive for another, and that is the widest of several such stretches. But to count as hyperbolic it has to be larger in size than ε₂ in both, and no such range is 0.05 eV wide. Within that stretch it comes nearest at 2.52 eV, where ε is −5.8 + 11i along b and 5.3 + 9.7i at 6° from c."]}, "run_times": {"this_property": ["r²SCAN single point with independent-particle optics (7 atoms, 450 k-points, 60 empty bands, k·p interpolation between the k-points): 82 min on 4 vCPUs (AMD EPYC)."]}}